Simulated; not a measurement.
{"title": "Selective deposition: Ru(EtCp)₂ [bis(ethylcyclopentadienyl)ruthenium] on a layer of the inhibitor BuCCH [1-hexyne] on bare Ru(0001)", "layer": {"each_molecule_binds_by": "BuCCH → C₆H₉* + ½ H₂", "molecules_in_the_full_cell": 10, "molecules_per_nm2": 6.3, "note": "The layer is taken as given here, whether or not it would form and last at a process's temperature."}, "notation": "A star marks what is bound to the surface, and an inhibitor's group is written as its formula in square brackets.", "series": [{"series": "Selective deposition: Ru(EtCp)₂ [bis(ethylcyclopentadienyl)ruthenium] on a layer of BuCCH [1-hexyne] on each surface", "what_changes": "the surface"}, {"series": "Selective deposition: each precursor on a layer of BuCCH [1-hexyne] on bare Ru(0001)", "what_changes": "the precursor"}, {"series": "Selective deposition: Ru(EtCp)₂ [bis(ethylcyclopentadienyl)ruthenium] on a layer of each inhibitor on bare Ru(0001)", "what_changes": "the inhibitor"}], "method": {"slab": "The slab was cut from the bulk crystal, with 4 atomic layers. The lowest 2 are held at the bulk's places. Its pattern was then repeated in a wider cell. Learned potentials proposed the layer's packing. For this record DFT relaxed all but the 50 held atoms of the slab's 250 (Ru₁₀₀C₆₀H₉₀), in a periodic cell of 13.49 by 13.49 Å at 120° (1.57 nm²) that is 32.5 Å high. Those atoms and that height are the full layer's.", "dft": "Plane-wave PAW DFT, with a cutoff of 510 eV (around which the plane waves fade out), a 2×2 mesh of k-points shifted from Γ by 0.5 and 0.5 of a step, Gaussian smearing of 0.2 eV and a dipole correction. Each gas is one molecule in a box, at the same cutoff. Structures were converged on r²SCAN+rVV10's own forces, to 0.05 eV/Å, or at worst 0.1, unless a doubt says otherwise, by our optimiser, in which a learned potential only chooses the next point. Each energy is then a single point with a search for lower electronic states, magnetic ones included. The values in optB88-vdW and rev-vdW-DF2 are such single points on r²SCAN+rVV10's structures, and not those methods' own minima or saddles.", "search": "The structures were proposed by the potential PET-MAD (PET-MAD-S 1.6, learned from r²SCAN without spin), with D3(BJ) added. For binding, the whole precursor was dropped on the layer from up to 40 starts, and the lowest were briefly annealed with the layer. A reaction's own start counts as bound too, unless the potential's way in to it has a hump that would hinder it. A lower start behind such a hump is noted, or listed as a reaction if it binds by over 1.8 eV. Each search's energies count from the lowest, in DFT, of a few forms of the layer alone, among them any lower one that it had itself made. These reactions were searched, unless a note says otherwise: the sort that is fastest on the clean face and up to two others, at the roomiest places that the layer leaves, and the likeliest of a few sorts of attack on the inhibitor. For each, the precursor was lowered into the layer from up to 40 starts, held with its bonds half made, and annealed. The lowest structures were climbed to saddles, or scanned along those bonds. Where the top was low, the precursor was also drawn back out by stages, to look for a higher point on its way in. DFT then converged the best path's top and its products, but didn't follow the path between them. A saddle has a negative curvature in DFT along the reacting bonds, and may have soft unstable motions besides. Where none was reached, the top is a structure that springs held, without the springs' energy, which can lie above or below the true saddle. Where the way in has a top too, the values are for the one whose free energy at 500 K is estimated to be higher, and each rate takes whichever is higher by its own method and temperature. A second learned potential also annealed some of the best structures, and its structure is used where DFT found that clearly lower. A lower pose or path, or another reaction altogether, may exist.", "states": "All of these are r²SCAN+rVV10's, unless a key names another method. An atom's number is its place in the cell, and a bonded neighbour is any atom within about 1.3 times the sum of the covalent radii, which at a saddle can be a mere contact. Energies count from the surface before the step, with any arriving gas far away. The dipole is the whole cell's, and is positive where its positive end is on top. The room above a site is the mean distance to the inhibitors' nearest heavy atom from points 1.5, 3 and 4.5 Å above it, each counted up to 6 Å. Positions are those of the precursor and the atoms that hold it, with the vacuum along +z.", "rates": "Rates are by transition-state theory, from each named method's energies on r²SCAN+rVV10's structures, with a value for each temperature. The spread is the range of the methods' logarithms. rev-vdW-DF2 and optB88-vdW are close kin, so their agreement shows little. Gases are ideal, with their translation, rigid rotation, symmetry number and spin. Estimated vibrations come from a rule of ours, which turns a gas's rigid motions into soft vibrations and is fitted to calculated ones, so their prefactors are only typical ones. On 919 calculated states, most of them outside that fit, it misses the free energy's thermal part by 12% on average (about 13-fold in a rate at 280 °C), and by far more with bulky ligands, so it's shifted to match a like calculated state where there is one. For a bulky precursor that is bonded or reacting on an insulator's layer, that shift instead comes from fits of ours to how tightly its structure is held, made on about 4,000 calculated states. With each face left out in turn, they miss those states' thermal part by 5% on average (about threefold in a rate at 250 °C). They're less sure in the most crowded states, and at a top that is no saddle. On a conductor's layer the same fits are used, and are less sure, since they were made on insulators. They're corrected there by half of their mean miss on the clean face, for that precursor or else for others. Every site is taken to cover 0.2 nm², to match the calculated one, to ignore its neighbours and to trap each molecule that strikes it while it's empty. Desorption follows from that by detailed balance. “At once” marks a constant over kT/h, about 10¹³ s⁻¹, where this theory fails and no spread is given. A reaction's rate is how fast an unreacted site is converted for good, if that were its only reaction. A product can fall back until its by-product leaves, or until a further step uses it up, which is assumed to take a second. Only the time that a site spends unreacted is counted, so a rate can exceed that step's. An H atom that splits off an arriving molecule on a metal is assumed not to return. The rate includes the wait for a molecule, so it can't exceed the collisions, and methods that all reach that limit may still differ on the barrier. Tunnelling, other conformers and a weakly bound molecule's free gliding are left out, so the spread isn't the whole error. These are single steps on an ideal face, and not rates of growth."}, "known_errors": ["This method's transition states missed our check against measurements: r²SCAN+rVV10 put 18 of 19, mostly of small molecules on silicon and metals, lower against the gas than experiments do, and was off by 0.38 eV on average (76% of their mean size, or 3.7 decades in a rate at 250 °C), and rev-vdW-DF2 by 0.30 eV (59%). A second check judged r²SCAN+rVV10's mean errors by pass marks that we fixed beforehand. Its measurements are mostly of small molecules, and its desorptions mostly of weakly bound ones, near 200 K. The 55 free-energy barriers to desorption from metals were 22% off, mostly too high, which passes, but is no better than guessing one value for all (rev-vdW-DF2 was 30% off, mostly too low, and misses). Without Au and Ag r²SCAN+rVV10's error is 32%, which would miss. The 31 on bare oxides and graphite were 18% off, which passes (rev-vdW-DF2 was 29% off, and misses). The 20 prefactors of desorption were 1.5 decades off, mostly too high, which only just passes, but is no better than guessing one value for all. The 16 free-energy barriers to a first reaction on metals were 26% off, mostly too low, which misses (rev-vdW-DF2 was 26% off, mostly too low, and misses). The 14 free-energy barriers to a layer's decomposition on metals were 51% off, mostly too high, which misses, and is no better than guessing one value for all (rev-vdW-DF2 was 50% off, and misses). The worst was four times too high, in a perfect layer that left its fragments no free site, and 3 more layers gave no value. The 10 chances that a precursor reacts at a collision were 4.2 decades off, too high in 8, which misses, and is no better than guessing one value for all (rev-vdW-DF2 was 4.0 decades off, too high in 8, and misses). About half of those references are our estimates from the dose that saturates a face, whereas the calculation is for its best site. The 12 chances that H₂ or CH₄ reacts at a collision with a metal were 1.6 decades off, too high in 12, which passes (rev-vdW-DF2 was 1.0 decades off, too high in 10, and passes). The 43 full layers' densities were 27% off, which misses. On metals the outcome was right for 42 of 43 molecules that react on heating, and 18 of 27 that leave whole, which misses. Another 5 of its slowest cases hadn't ended. No rate was checked for a precursor of Mo, Ru or Hf, on a native oxide, or for any precursor on a layer.", "The layer is one packing in a small periodic cell, on an ideal slab, and a missing molecule repeats in every cell. A real layer has a range of gaps, and boundaries and dirt, and can spread aside to make room. A co-reactant can also change it, as by hydrolysing a silane's remaining ligands. So these numbers don't say whether a real film grows. No barrier in a layer has been checked against a measurement.", "Forty cases on layers were searched again, from another seed and with twice the effort. In r²SCAN+rVV10, 76 bound states moved by 0.06 eV on average (5% of the binding), and three were lower by 0.2 to 0.9 eV. 126 reactions' tops moved by 0.15 eV (13% of their mean distance from the gas's level): 12 were lower by 0.2 to 1.3 eV, and 14 higher by 0.2 to 1.0. So the fastest rate at 250 °C moved over a hundredfold on 17 of 75 faces. Both searches share their potentials and their rules for sites, and can miss the same path.", "Outside the rates, energies are electronic ones, extrapolated to no smearing, with no zero-point, thermal or entropy terms and no spin–orbit coupling. They hold for this slab and coverage, and the slab's size wasn't varied for this case.", "These are calculated steps on ideal slabs, and no forecast of whether or where a film grows, even where the methods agree. A rule that we built on such steps called 22 of 50 published cases of selective deposition rightly (44%), where always saying “no selectivity” gets 25."], "on_the_full_layer": {"the_layer_alone": {"room_above_the_roomiest_site_Å": 1.7, "work_function_eV": 3.33, "dipole_e_Å": 1.6}, "binding": {"value": {"quantity": "adsorption energy of the whole precursor, which is negative where it binds", "eV": {"r²SCAN+rVV10": -0.6, "optB88-vdW": -0.79, "rev-vdW-DF2": -0.53}, "agreement": "The slab's 3 methods with dispersion agree on the sign, and span 0.26 eV, or 43% of r²SCAN+rVV10's value."}, "held_by": "no bond or hydrogen bond, going by distances", "shortest_distances_Å": {"its H to an inhibitor's H": 2.21}, "height_of_its_Ru_above_the_undisturbed_layer's_highest_heavy_atom_Å": 3.7, "bader_charge_of_the_bound_molecule_e": 0.01}, "reactions": [{"sort": "scission of one of its C–H bonds", "equation": "Ru(EtCp)₂ → C₁₄H₁₇Ru* + H*, by C–H scission"}], "not_searched": ["No attack on the inhibitor was searched, since none of the usual sorts suits it and this precursor.", "The clean face's reaction Ru(EtCp)₂ → Ru(EtCp)* + EtCp* wasn't searched here."], "rates": {"celsius": [150, 250, 350], "gas_pressure_Pa": 10, "log10_collisions_with_a_site_per_second": [4.2, 4.1, 4.1], "the_whole_molecule": {"vibrations": "estimated", "entropy_of_adsorption_J_per_mol_K_at_250_C_and_1_bar": -198, "desorption": {"log10_rate_constant_per_second": {"r²SCAN+rVV10": [12.5, "at once", "at once"], "rev-vdW-DF2": ["at once", "at once", "at once"], "optB88-vdW": [10.2, 11.8, 12.8]}}, "log10_share_of_sites_taken_if_it_did_not_react": {"r²SCAN+rVV10": [-8.3, -9.5, -10.2], "rev-vdW-DF2": [-9.0, -10.1, -10.7], "optB88-vdW": [-6.0, -7.6, -8.7], "spread": [3.0, 2.5, 2.0]}}, "reactions": [{"equation": "Ru(EtCp)₂ → C₁₄H₁₇Ru* + H*, by C–H scission"}]}}, "on_the_layer_with_one_molecule_missing": {"the_layer_alone": {"room_above_the_roomiest_site_Å": 2.8, "work_function_eV": 3.42, "dipole_e_Å": 1.52}, "binding": {"value": {"quantity": "adsorption energy of the whole precursor, which is negative where it binds", "eV": {"r²SCAN+rVV10": -0.64, "optB88-vdW": -0.82, "rev-vdW-DF2": -0.55}, "agreement": "The slab's 3 methods with dispersion agree on the sign, and span 0.27 eV, or 42% of r²SCAN+rVV10's value."}, "held_by": "no bond or hydrogen bond, going by distances", "shortest_distances_Å": {"its H to an inhibitor's H": 2.35}, "height_of_its_Ru_above_the_undisturbed_layer's_highest_heavy_atom_Å": 3.5, "bader_charge_of_the_bound_molecule_e": 0.01}, "reactions": [{"sort": "scission of one of its C–H bonds", "equation": "Ru(EtCp)₂ → C₁₄H₁₇Ru* + H*, by C–H scission", "outcome": "DFT converged a saddle, which in the learned potential leads from the whole precursor to the products. On the way in between the inhibitors, the potential found no hump that lay above both its own top of the reaction and a level 1.1 eV under the gas.", "values": [{"quantity": "energy of the saddle, from the layer and the gas apart", "eV": {"r²SCAN+rVV10": 2.01, "optB88-vdW": 2.09, "rev-vdW-DF2": 2.4}, "agreement": "The slab's 3 methods with dispersion agree on the sign, and span 0.39 eV, or 19% of r²SCAN+rVV10's value."}, {"quantity": "barrier, from the bound precursor to the saddle", "eV": {"r²SCAN+rVV10": 2.65, "optB88-vdW": 2.91, "rev-vdW-DF2": 2.95}, "agreement": "The slab's 3 methods with dispersion span 0.30 eV, or 11% of r²SCAN+rVV10's value."}, {"quantity": "that top less the same reaction's on the clean face, each from its own reactants apart, in its own cell and at its own best site, which needn't be the same one", "eV": {"r²SCAN+rVV10": 4.96, "optB88-vdW": 4.49, "rev-vdW-DF2": 4.92}, "agreement": "The slab's 3 methods with dispersion agree on the sign, and span 0.47 eV, or 9% of r²SCAN+rVV10's value."}, {"quantity": "reaction energy with all the products on the surface, from the layer and the gas apart", "eV": {"r²SCAN+rVV10": 1.79, "optB88-vdW": 1.89, "rev-vdW-DF2": 2.21}, "agreement": "The slab's 3 methods with dispersion agree on the sign, and span 0.42 eV, or 23% of r²SCAN+rVV10's value."}], "states": [{"state": "the reaction's top", "energy_eV": 2.01, "lengths_Å": {"C240–H247": 1.69, "H247–Ru80": 1.86, "C240–Ru84": 2.35}, "height_of_its_Ru_above_the_undisturbed_layer's_highest_heavy_atom_Å": 0.4, "bonded_neighbours_Å": {"Ru80": "H247 1.86, C131 1.92, 9 Ru at 2.64 to 2.78", "Ru84": "H247 1.71, C240 2.35, 9 Ru at 2.62 to 2.81", "C240": "H249 1.09, H248 1.09, C239 1.54, Ru84 2.35", "H247": "Ru84 1.71, Ru80 1.86"}, "bader_charges_e": {"Ru80": 0.23, "Ru84": 0.14, "C240": -0.17, "H247": -0.05}, "work_function_eV": 3.4, "dipole_e_Å": 1.53}, {"state": "the products on the surface", "energy_eV": 1.79, "lengths_Å": {"C240–H247": 2.35, "H247–Ru80": 1.79, "C240–Ru84": 2.23}, "height_of_its_Ru_above_the_undisturbed_layer's_highest_heavy_atom_Å": 0.3, "bonded_neighbours_Å": {"Ru80": "H247 1.79, C131 1.93, 9 Ru at 2.64 to 2.79", "Ru84": "H247 1.81, C240 2.23, 9 Ru at 2.60 to 2.84", "C240": "H248 1.09, H249 1.09, C239 1.55, Ru84 2.23", "H247": "Ru80 1.79, Ru84 1.81, Ru79 1.86"}, "bader_charges_e": {"Ru80": 0.27, "Ru84": 0.2, "C240": -0.18, "H247": -0.19}, "work_function_eV": 3.47, "dipole_e_Å": 1.47}], "positions_Å": {"the reaction's top": "Ru80 1.35 0.78 12.38; Ru84 2.65 3.12 12.44; Ru236 2.83 2.83 19.60; C237 2.06 3.87 17.71; C238 2.35 2.58 17.19; C239 2.90 2.28 15.81; C240 2.25 3.19 14.75; C241 1.69 1.64 18.04; C242 0.89 2.35 18.99; C243 1.12 3.75 18.78; H244 2.40 4.80 17.28; H245 3.98 2.37 15.75; H246 2.67 1.23 15.58; H247 2.12 1.97 13.59; H248 2.63 4.21 14.80; H249 1.17 3.22 14.90; H250 1.71 0.57 17.91; H251 0.23 1.91 19.72; H252 0.66 4.57 19.31; C253 4.12 1.86 21.18; C254 4.68 3.14 20.93; C255 6.14 3.41 20.80; C256 6.69 4.01 22.10; C257 3.65 4.10 21.17; C258 2.47 3.40 21.60; C259 2.77 2.00 21.60; H260 4.67 0.93 21.12; H261 6.65 2.48 20.60; H262 6.35 4.08 19.97; H263 6.48 3.36 22.95; H264 6.23 4.98 22.31; H265 7.77 4.16 22.04; H266 3.74 5.17 21.10; H267 1.53 3.85 21.88; H268 2.09 1.21 21.87"}}], "not_searched": ["No attack on the inhibitor was searched, since none of the usual sorts suits it and this precursor.", "The clean face's reaction Ru(EtCp)₂ → Ru(EtCp)* + EtCp* wasn't searched here."], "rates": {"celsius": [150, 250, 350], "gas_pressure_Pa": 10, "log10_collisions_with_a_site_per_second": [4.2, 4.1, 4.1], "the_whole_molecule": {"vibrations": "estimated", "entropy_of_adsorption_J_per_mol_K_at_250_C_and_1_bar": -198, "desorption": {"log10_rate_constant_per_second": {"r²SCAN+rVV10": [12.0, "at once", "at once"], "rev-vdW-DF2": ["at once", "at once", "at once"], "optB88-vdW": [9.8, 11.4, 12.5]}}, "log10_share_of_sites_taken_if_it_did_not_react": {"r²SCAN+rVV10": [-7.8, -9.1, -9.9], "rev-vdW-DF2": [-8.8, -9.9, -10.6], "optB88-vdW": [-5.6, -7.3, -8.4], "spread": [3.2, 2.6, 2.2]}}, "reactions": [{"equation": "Ru(EtCp)₂ → C₁₄H₁₇Ru* + H*, by C–H scission", "note": "By r²SCAN+rVV10 at 150 °C its H could return within a second, so its rate holds only if that H is carried off.", "vibrations": "estimated", "over_its_transition_state_from_the_bound_molecule": {"log10_prefactor_per_second_at_250_C": 11.4, "arrhenius_activation_energy_eV_at_250_C": {"r²SCAN+rVV10": 2.45, "rev-vdW-DF2": 2.76, "optB88-vdW": 2.72}, "log10_rate_constant_per_second": {"r²SCAN+rVV10": [-17.7, -12.2, -8.4], "rev-vdW-DF2": [-21.4, -15.1, -10.8], "optB88-vdW": [-20.9, -14.7, -10.5], "spread": [3.7, 2.9, 2.4]}}, "log10_reverse_rate_constant_per_second": {"r²SCAN+rVV10": [10.4, 10.9, 11.2], "rev-vdW-DF2": [10.9, 11.2, 11.5], "optB88-vdW": [10.7, 11.1, 11.4], "spread": [0.5, 0.3, 0.3]}, "log10_chance_that_a_colliding_molecule_reacts_before_it_leaves": {"r²SCAN+rVV10": [-29.7, -25.4, -22.4], "rev-vdW-DF2": [-34.3, -29.1, -25.5], "optB88-vdW": [-30.7, -26.2, -23.0], "spread": [4.6, 3.7, 3.1]}, "log10_rate_per_site_per_second": {"r²SCAN+rVV10": [-25.6, -21.2, -18.3], "rev-vdW-DF2": [-30.2, -25.0, -21.4], "optB88-vdW": [-26.5, -22.0, -19.0], "spread": [4.6, 3.8, 3.1]}}]}}, "run_times": ["annealing of the layer with the learned potential PET-MAD and D3(BJ), 2 runs (235 to 250 atoms): 808 to 1,422 s each on 16 vCPUs (AMD EPYC).", "search for the precursor's poses on the layer with the learned potential PET-MAD and D3(BJ) (283 atoms): 928 s on 32 vCPUs (AMD EPYC).", "search for the precursor's reaction in the layer with the learned potential PET-MAD and D3(BJ) (283 atoms): 1,405 s on 32 vCPUs (Intel Xeon).", "r²SCAN+rVV10 relaxation of a molecule in the DFT code, with the learned potential PET-MAD choosing the steps (33 atoms): 253 s on 16 vCPUs (AMD EPYC).", "r²SCAN+rVV10 single point of a molecule in the DFT code, with a search for lower electronic states (33 atoms): 33 s on 16 vCPUs (AMD EPYC).", "r²SCAN+rVV10 relaxation, with the learned potential PET-MAD choosing the steps, 10 runs (235 to 283 atoms): 159 to 2,880 s each on 16 vCPUs (AMD EPYC, Intel Xeon).", "anneals by molecular dynamics, and relaxations with a learned potential, and not DFT, 4 runs (268 to 283 atoms): 198 to 249 s each on one shared H100.", "r²SCAN+rVV10 single point, with a search for lower electronic states, 7 runs (235 to 283 atoms): 1,988 to 2,738 s each on 16 vCPUs (AMD EPYC).", "r²SCAN+rVV10 held relaxation, with the learned potential PET-MAD choosing the steps (283 atoms): 1,754 s on 16 vCPUs (Intel Xeon).", "rev-vdW-DF2 single point, with a search for lower electronic states, 7 runs (235 to 283 atoms): 1,196 to 3,520 s each on 16 vCPUs (AMD EPYC, Intel Xeon).", "optB88-vdW single point, with a search for lower electronic states, 7 runs (235 to 283 atoms): 842 to 2,188 s each on 16 vCPUs (AMD EPYC, Intel Xeon).", "rev-vdW-DF2 single point of a molecule in the DFT code, with a search for lower electronic states (33 atoms): 31 s on 16 vCPUs (Intel Xeon).", "optB88-vdW single point of a molecule in the DFT code, with a search for lower electronic states (33 atoms): 23 s on 16 vCPUs (AMD EPYC).", "search for the precursor's poses on the layer with the learned potential PET-MAD and D3(BJ) (268 atoms): 3,423 s on 16 vCPUs (AMD EPYC).", "search for the precursor's reaction in the layer with the learned potential PET-MAD and D3(BJ) (268 atoms): 8,807 s on 16 vCPUs (AMD EPYC).", "r²SCAN+rVV10 search for a saddle in the DFT code, with the learned potential PET-MAD choosing the steps, 2 runs (268 atoms): 818 to 1,370 s each on 16 vCPUs (AMD EPYC, Intel Xeon)."]}